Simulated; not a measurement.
{"series": "Ions by the loss of F from CHₙFBr, in the gas", "what_changes": "the number of H ligands, n", "about": "These values are gathered from the members' own records, and the series may have further members that aren't given here. A pair of members is compared in the methods that have both. The methods disagree on it if two put it in opposite orders, each by more than any stated margin, and it's otherwise too close to tell if one is within that margin. Signs are counted likewise. A percentage is null where the mean size is within the margin. Agreement between methods doesn't show that they're right.", "quantities": [{"quantity": "the threshold at 0 K of dissociative attachment, with the electron on what is lost, in eV", "methods_and_checks": ["A threshold is the least energy that an electron has to bring for the parts at rest, with no barrier or resonance calculated, and a negative one means that the step gives out energy. Single points in PySCF, in a triple-zeta basis with diffuse functions (quadruple zeta for CCSD(T)), on ωB97X-D3(BJ) structures, with a shared spin–orbit shift and, unless the value is vertical, zero-point energy. A member may never have been made. Each ion has the lowest form that any start reached. Other isomers weren't searched for, and may lie lower. Thresholds of attachment aren't checked against measurements."], "members": [{"member": "e⁻ + CFBr → CBr + F⁻", "ωB97M-V": 1.74, "PBE0-D3(BJ)": 1.72, "r²SCAN-D4": 1.71, "B2GP-PLYP-D3(BJ)": 1.53, "CCSD(T)": 1.59}, {"member": "e⁻ + CHFBr → CHBr + F⁻", "note": "The methods disagree on the spin of CHBr: the triplet is lower in PBE0-D3(BJ), by up to 0.05 eV. The relaxed CHBr is taken as the singlet in every method. In the reference determinant of CCSD(T), CHBr is a mixture of spins (⟨S²⟩ is 0.43, against 0.00 for a pure singlet), which makes CCSD(T) less sure.", "ωB97M-V": 1.48, "PBE0-D3(BJ)": 1.82, "r²SCAN-D4": 1.68, "B2GP-PLYP-D3(BJ)": 1.51, "CCSD(T)": 1.42}, {"member": "e⁻ + CH2FBr → CH2Br + F⁻", "ωB97M-V": 1.36, "PBE0-D3(BJ)": 1.35, "r²SCAN-D4": 1.24, "B2GP-PLYP-D3(BJ)": 1.24, "CCSD(T)": 1.3}], "agreement": {"margin": 0.05, "all methods": {"on_each_member's_sign": {"agree": 3, "disagree": 0}, "on_each_pair's_order": {"agree": 2, "disagree": 1}}, "PBE0-D3(BJ) against ωB97M-V": {"on_each_member's_sign": {"agree": 3, "disagree": 0}, "on_each_pair's_order": {"agree": 2, "disagree": 1}, "mean_difference": 0.103, "mean_absolute_difference_as_percent_of_the_mean_size": 8.1, "mean_absolute_difference_in_changes_between_members_as_percent_of_their_mean_size": 94.7}, "r²SCAN-D4 against ωB97M-V": {"on_each_member's_sign": {"agree": 3, "disagree": 0}, "on_each_pair's_order": {"agree": 2, "disagree": 0, "too_close_to_tell": 1}, "mean_difference": 0.0167, "mean_absolute_difference_as_percent_of_the_mean_size": 7.6, "mean_absolute_difference_in_changes_between_members_as_percent_of_their_mean_size": 84.2}, "B2GP-PLYP-D3(BJ) against ωB97M-V": {"on_each_member's_sign": {"agree": 3, "disagree": 0}, "on_each_pair's_order": {"agree": 2, "disagree": 0, "too_close_to_tell": 1}, "mean_difference": -0.1, "mean_absolute_difference_as_percent_of_the_mean_size": 7.9, "mean_absolute_difference_in_changes_between_members_as_percent_of_their_mean_size": 63.2}, "CCSD(T) against ωB97M-V": {"on_each_member's_sign": {"agree": 3, "disagree": 0}, "on_each_pair's_order": {"agree": 3, "disagree": 0}, "mean_difference": -0.09, "mean_absolute_difference_as_percent_of_the_mean_size": 5.9, "mean_absolute_difference_in_changes_between_members_as_percent_of_their_mean_size": 23.7}}}, {"quantity": "the threshold at 0 K of dissociative ionisation, in eV", "methods_and_checks": ["A threshold is the least energy that an electron has to bring for the parts at rest, with no barrier or resonance calculated, and a negative one means that the step gives out energy. Single points in PySCF, in a triple-zeta basis with diffuse functions (quadruple zeta for CCSD(T)), on ωB97X-D3(BJ) structures, with a shared spin–orbit shift and, unless the value is vertical, zero-point energy. A member may never have been made. Each ion has the lowest form that any start reached. Other isomers weren't searched for, and may lie lower. The check that follows covers only the members that are marked as within it. On 16 measured thresholds of dissociative ionisation (of halomethanes, three hydrides and three carbonyls), ωB97M-V is off by a mean of 0.25 eV (2.1%), which passes the limit of 3% that was set beforehand, as do its trends."], "members": [{"member": "e⁻ + CFBr → CBr⁺ + F + 2 e⁻", "note": "It's within the check.", "ωB97M-V": 13.76, "PBE0-D3(BJ)": 13.86, "r²SCAN-D4": 13.93, "B2GP-PLYP-D3(BJ)": 13.6, "CCSD(T)": 13.57}, {"member": "e⁻ + CHFBr → CHBr⁺ + F + 2 e⁻", "ωB97M-V": 13.81, "PBE0-D3(BJ)": 13.87, "r²SCAN-D4": 13.9, "B2GP-PLYP-D3(BJ)": 13.7, "CCSD(T)": 13.71}, {"member": "e⁻ + CH2FBr → CH2Br⁺ + F + 2 e⁻", "note": "It's within the check.", "ωB97M-V": 13.26, "PBE0-D3(BJ)": 13.28, "r²SCAN-D4": 13.32, "B2GP-PLYP-D3(BJ)": 13.16, "CCSD(T)": 13.2}], "agreement": {"margin": 0.05, "all methods": {"on_each_member's_sign": {"agree": 3, "disagree": 0}, "on_each_pair's_order": {"agree": 2, "disagree": 0, "too_close_to_tell": 1}}, "PBE0-D3(BJ) against ωB97M-V": {"on_each_member's_sign": {"agree": 3, "disagree": 0}, "on_each_pair's_order": {"agree": 2, "disagree": 0, "too_close_to_tell": 1}, "mean_difference": 0.06, "mean_absolute_difference_as_percent_of_the_mean_size": 0.4, "mean_absolute_difference_in_changes_between_members_as_percent_of_their_mean_size": 14.5}, "r²SCAN-D4 against ωB97M-V": {"on_each_member's_sign": {"agree": 3, "disagree": 0}, "on_each_pair's_order": {"agree": 2, "disagree": 0, "too_close_to_tell": 1}, "mean_difference": 0.107, "mean_absolute_difference_as_percent_of_the_mean_size": 0.8, "mean_absolute_difference_in_changes_between_members_as_percent_of_their_mean_size": 20.0}, "B2GP-PLYP-D3(BJ) against ωB97M-V": {"on_each_member's_sign": {"agree": 3, "disagree": 0}, "on_each_pair's_order": {"agree": 2, "disagree": 0, "too_close_to_tell": 1}, "mean_difference": -0.123, "mean_absolute_difference_as_percent_of_the_mean_size": 0.9, "mean_absolute_difference_in_changes_between_members_as_percent_of_their_mean_size": 10.9}, "CCSD(T) against ωB97M-V": {"on_each_member's_sign": {"agree": 3, "disagree": 0}, "on_each_pair's_order": {"agree": 2, "disagree": 0, "too_close_to_tell": 1}, "mean_difference": -0.117, "mean_absolute_difference_as_percent_of_the_mean_size": 0.9, "mean_absolute_difference_in_changes_between_members_as_percent_of_their_mean_size": 23.6}}}, {"quantity": "the threshold at 0 K of dissociative attachment, with the electron on what remains, in eV", "methods_and_checks": ["A threshold is the least energy that an electron has to bring for the parts at rest, with no barrier or resonance calculated, and a negative one means that the step gives out energy. Single points in PySCF, in a triple-zeta basis with diffuse functions (quadruple zeta for CCSD(T)), on ωB97X-D3(BJ) structures, with a shared spin–orbit shift and, unless the value is vertical, zero-point energy. A member may never have been made. Each ion has the lowest form that any start reached. Other isomers weren't searched for, and may lie lower. Thresholds of attachment aren't checked against measurements."], "members": [{"member": "e⁻ + CFBr → CBr⁻ + F", "ωB97M-V": 3.62, "PBE0-D3(BJ)": 3.4, "r²SCAN-D4": 3.37, "B2GP-PLYP-D3(BJ)": 3.42, "CCSD(T)": 3.48}, {"member": "e⁻ + CHFBr → CHBr⁻ + F", "ωB97M-V": 3.4, "PBE0-D3(BJ)": 3.45, "r²SCAN-D4": 3.44, "B2GP-PLYP-D3(BJ)": 3.38, "CCSD(T)": 3.29}, {"member": "e⁻ + CH2FBr → CH2Br⁻ + F", "ωB97M-V": 3.8, "PBE0-D3(BJ)": 3.84, "r²SCAN-D4": 3.83, "B2GP-PLYP-D3(BJ)": 3.79, "CCSD(T)": 3.74}], "agreement": {"margin": 0.05, "all methods": {"on_each_member's_sign": {"agree": 3, "disagree": 0}, "on_each_pair's_order": {"agree": 2, "disagree": 1}}, "PBE0-D3(BJ) against ωB97M-V": {"on_each_member's_sign": {"agree": 3, "disagree": 0}, "on_each_pair's_order": {"agree": 2, "disagree": 0, "too_close_to_tell": 1}, "mean_difference": -0.0433, "mean_absolute_difference_as_percent_of_the_mean_size": 2.9, "mean_absolute_difference_in_changes_between_members_as_percent_of_their_mean_size": 67.5}, "r²SCAN-D4 against ωB97M-V": {"on_each_member's_sign": {"agree": 3, "disagree": 0}, "on_each_pair's_order": {"agree": 2, "disagree": 1}, "mean_difference": -0.06, "mean_absolute_difference_as_percent_of_the_mean_size": 3.0, "mean_absolute_difference_in_changes_between_members_as_percent_of_their_mean_size": 72.5}, "B2GP-PLYP-D3(BJ) against ωB97M-V": {"on_each_member's_sign": {"agree": 3, "disagree": 0}, "on_each_pair's_order": {"agree": 2, "disagree": 0, "too_close_to_tell": 1}, "mean_difference": -0.0767, "mean_absolute_difference_as_percent_of_the_mean_size": 2.1, "mean_absolute_difference_in_changes_between_members_as_percent_of_their_mean_size": 47.5}, "CCSD(T) against ωB97M-V": {"on_each_member's_sign": {"agree": 3, "disagree": 0}, "on_each_pair's_order": {"agree": 3, "disagree": 0}, "mean_difference": -0.103, "mean_absolute_difference_as_percent_of_the_mean_size": 2.9, "mean_absolute_difference_in_changes_between_members_as_percent_of_their_mean_size": 20.0}}}]}